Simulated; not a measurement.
{"formula": "Ca3AlP3", "space_group": "Pnma", "property": "point defect", "of": {"defect": "interstitial Al"}, "method": {"name": "HSE06 supercell at one k-point, with the atoms held where r²SCAN left them after a search in PBEsol, and corrected for its size", "program": "VASP 6.6.1, with our DFT code for the band gap and the permittivities, and pydefect 0.10.1 for the correction"}, "notes": ["Charges from +3 to +1 were calculated, in a supercell of 84 atoms whose images lie 12.0 Å apart. There, at one mean-value k-point, away from Γ, VASP relaxed nine defect structures with PBEsol, and then, with r²SCAN, the best at each charge that the defect held. A relaxation stops, often at its first step in the second functional, once it is predicted to gain under 4 meV more in the first or 8 meV in the second, and that gain is counted. One that runs out of steps may have up to 50 meV left. The size correction (after Kumagai and Oba) uses a static permittivity of 15.0 to 16.9 by axis.", "Each charge's spin was chosen at a k-point that splits degenerate levels, and in PBEsol unless another came close there, so a higher one may be the true one. Only its likeliest places were calculated, so a lower one may have been missed. Only the nearest neighbours are listed, so longer bonds may be left out.", "The remaining notes are on the crystal's structure and ground state.", "The gap in r²SCAN is typically 20 to 30% too narrow, by our tests."], "caution": "Some of these results are doubtful; see the notes after them.", "structure": {"cell": {"a": 11.985, "b": 4.072, "c": 13.081}, "sites": [["Ca", "4c", 0.0716, 0.25, 0.1043], ["Ca", "4c", 0.2732, 0.25, 0.2902], ["Ca", "4c", 0.3548, 0.25, 0.001], ["Al", "4c", 0.0568, 0.25, 0.7027], ["P", "4c", 0.0414, 0.25, 0.3506], ["P", "4c", 0.0976, 0.25, 0.8822], ["P", "4c", 0.24, 0.25, 0.6271]], "relaxed_in": "r²SCAN", "starting_structure": "a calculated one from the Alexandria database"}, "values": {"host_band_gap_eV": 1.56, "stable_charges": [3, 2, 1, 0], "further_charges_may_be_stable": true, "transition_levels": [{"charges": "+3/+2", "above_valence_band_eV": 1.13, "below_conduction_band_eV": 0.43}, {"charges": "+2/+1", "above_valence_band_eV": 1.3, "below_conduction_band_eV": 0.26}, {"charges": "+1/0", "above_valence_band_eV": 1.54, "below_conduction_band_eV": 0.02, "kind": "shallow donor"}]}, "ground_state": {"method": "r²SCAN", "program": "our DFT code", "energy_above_hull_meV_per_atom": 0, "magnetic_order": "none"}, "notes_on_the_results": {"notes": ["VASP then ran HSE06 on four of the defect's structures and on the perfect cell, with the atoms held. Those are the states that were stable in r²SCAN or might become so, and the hybrid hasn't tested any other charge. The valence-band top is the perfect cell's highest level, moved by r²SCAN's step from its k-point to the true top, and the gap of 1.6 eV is HSE06's by our DFT code.", "As the Fermi level rises through the gap, the defect's charge goes from +3 to +2, then +1, then 0. (+3/+2) lies 1.13 eV above the valence-band top and 0.43 eV below the conduction-band bottom. (+2/+1) lies 1.30 eV above the valence-band top and 0.26 eV below the conduction-band bottom. (+1/0) is shallow: no supercell had that charge, and a hydrogen-like model with a calculated band mass of 0.39 free-electron masses binds it by roughly 0.021 eV. No negative state was found to be stable in the gap.", "Counting from the valence-band top, the study from r²SCAN's energies, in the same gap, has (+3/+2) at 1.00 eV; (+2/+1) unsettled at 1.37 eV; (+1/0) shallow, about 0.021 eV from the conduction-band bottom by a hydrogen-like model. That study's energy at a charge of +2 isn't plain r²SCAN's, whose self-interaction tends to spread a carrier. The trapped electron's energy is taken from its orbital, as calculated in the same structure without that carrier. Not all of that study's levels are settled.", "At a charge of +3, it has 4 P at 2.35 to 2.62 Å. At a charge of +2, with one unpaired electron and 51% of the atoms' spin on one Al and one Ca, it has 3 P at 2.33 Å and 1 Ca at 2.82 Å. At a charge of +1, it has 3 P at 2.33 to 2.38 Å and 1 Ca at 2.73 Å.", "With self-interaction taken out, the study in r²SCAN traps an electron 0.56 eV from the conduction-band bottom, at a charge of +2. Methods can differ by half an eV or more on such a carrier, even on one structure.", "No run was made at a charge of 0, so a deeper state there isn't ruled out. No run was made at a negative charge, since the search stops where PBEsol shows no level of the defect's own for more electrons, so such a state isn't ruled out.", "A shallow level's depth isn't the hybrid's own, since the model takes its mass and permittivity from the study in r²SCAN. The charge +2 is stable by only 0.09 eV, which is within this method's error, so it may not be stable at all.", "The remaining notes are on the crystal's structure and ground state.", "Learned potentials relaxed some other structures of this formula and put them higher, and DFT didn't calculate them, so one may still be lower."], "on_the_method": {"known_error": "This sort of defect wasn't checked systematically, but donors' levels deeper than 0.1 eV were 0.3 eV from measured ones on average, and anion vacancies' 0.5 eV."}}, "run_times": {"this_property": ["Our DFT code, r²SCAN single point (28 atoms, 20 k-points): 18 s on 4 vCPUs (AMD EPYC).", "Our DFT code, HSE06 single point (28 atoms, 24 k-points): 2.5 min on 32 vCPUs (AMD EPYC).", "Our DFT code, r²SCAN single point with band energies (28 atoms, 32 k-points, bands at 4 k-points): 25 s on 4 vCPUs (AMD EPYC).", "Our DFT code, r²SCAN DFPT Γ-point phonons, permittivity and Born charges with their ground state (28 atoms, 40 k-points, further k-points of its own for the field's response): 2.8 min on 16 vCPUs (AMD EPYC).", "pydefect, finite-size charge corrections, 20 runs: 2 to 10 s each on 4 vCPUs, summing to 65 s.", "Its runs, timed or not, include those on the perfect crystal, and the semilocal search for the defect's structures."]}}